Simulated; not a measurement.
{"formula": "Ca8Pt2Au3", "space_group": "Cmmm", "property": "electric field gradients and quadrupole couplings", "method": {"name": "r²SCAN", "program": "dft", "known_error": "These runs use's own PAW data, which differ from the ground state's."}, "notes": ["The gradients are for atoms at rest. Vzz is the tensor's principal value of largest size. A coupling is the size of eQVzz/h, for the isotope's tabulated quadrupole moment Q (Stone, IAEA, INDC(NDS)-0833, 2021). A site's number counts its element's sites in the structure's order.", "Spin–orbit coupling is left out, which can move the gradients at and beside Pt and Au. In our tests it moved some heavy elements' by next to nothing, and Bi's in Bi₂Se₃ by over half.", "We haven't compared a gradient at Pt with measurement, so the known error doesn't cover it."], "caution": "Some of these results are doubtful; see the notes after them.", "values": {"sites": {"Ca1": {"Vzz_1e21_V_per_m2": -0.47, "asymmetry": 0.09, "isotope": "43Ca", "quadrupole_coupling_size_MHz": 0.459, "highest_NQR_line_MHz": 0.098}, "Ca2": {"Vzz_1e21_V_per_m2": -2.03, "asymmetry": 0.86, "isotope": "43Ca", "quadrupole_coupling_size_MHz": 2.0, "highest_NQR_line_MHz": 0.396}, "Ca3": {"Vzz_1e21_V_per_m2": -1.96, "asymmetry": 0.08, "isotope": "43Ca", "quadrupole_coupling_size_MHz": 1.93, "highest_NQR_line_MHz": 0.413}, "Pt": {"Vzz_1e21_V_per_m2": -4.73, "asymmetry": 0.08}, "Au1": {"Vzz_1e21_V_per_m2": -2.84, "asymmetry": 0.41, "Vzz_axis": "along a", "isotope": "197Au", "quadrupole_coupling_size_MHz": 37.6, "highest_NQR_line_MHz": 19.3}, "Au2": {"Vzz_1e21_V_per_m2": 6.2, "asymmetry": 0.67, "Vzz_axis": "along b", "isotope": "197Au", "quadrupole_coupling_size_MHz": 82.0, "highest_NQR_line_MHz": 44.0}}}, "structure": {"cell": {"a": 10.025, "b": 14.11, "c": 5.004}, "sites": [["Ca", "4i", 0, 0.1287, 0], ["Ca", "4i", 0, 0.3722, 0], ["Ca", "8q", 0.2488, 0.128, 0.5], ["Pt", "4j", 0, 0.2504, 0.5], ["Au", "2c", 0.5, 0, 0.5], ["Au", "4g", 0.2478, 0, 0]], "relaxed_in": "r²SCAN", "starting_structure": "a calculated one from the Alexandria database"}, "ground_state": {"method": "r²SCAN", "program": "dft", "energy_above_hull_meV_per_atom": 56, "magnetic_order": "none"}, "notes_on_the_results": {"notes": ["At Au1, a coarser mesh of k-points changes the gradient by 10%.", "At Au2, a coarser mesh of k-points changes the gradient by 5%.", "By Löwdin's projections in the DFT code, Au1's d orbitals hold 9.69 electrons, and dxy + dx²−y² − (dxz + dyz)/2 − dz² is 0.00, with z along the axis of Vzz; Au2's d orbitals hold 9.69 electrons, and dxy + dx²−y² − (dxz + dyz)/2 − dz² is +0.01, with z along the axis of Vzz. These counts move charge from anions to cations, so they compare only between sites with like neighbours, and to about 0.03 electron. A positive imbalance makes Vzz more positive, but uneven p orbitals, which aren't counted, often outweigh it.", "The gradient at Pt is what is left of large parts that cancel.", "The gradient at Au1 and Au2 is less sure than the known error says. Those of linear gold(I) were 11 to 38% too small, and those of square-planar gold(III) up to 1.9 mm/s off, most of all where the measured one is near zero.", "At Ca1, Ca2, Ca3 and Pt, a coarser mesh of k-points may change the gradient by up to a quarter, or by 0.04 × 10²¹ V/m² where it is small.", "Where the asymmetry is near 1, Vzz's sign and axis say little."]}, "run_times": {"this_property": ["r²SCAN single point with electric field gradients (13 atoms, 600 k-points): 4.6 min on 4 vCPUs (Intel Xeon).", "r²SCAN single point with electric field gradients on a coarser k-mesh as a check (13 atoms, 250 k-points): 78 s on 4 vCPUs (Intel Xeon).", "r²SCAN single point (13 atoms, 250 k-points): 19 s on 16 vCPUs (AMD EPYC).", "Together these used 29 vCPU-minutes."]}}